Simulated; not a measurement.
{"formula": "TlMgAuSe2", "space_group": "P2/c", "property": "band gap", "method": {"name": "HSE06, without phonons or spin–orbit coupling, but for the values that name the coupling", "program": "dft", "known_error": "In our tests on 150 semiconductors to which it gave 1 to 4 eV, HSE06 missed the measured gap by 0.3 eV on average, and was up to about 1 eV too narrow in ionic ones."}, "notes": ["HSE06's band edges were sought on its k-mesh, at points where the ground state's bands lie at or near their edges, and where its own levels pointed to a narrower gap. So a place that symmetry doesn't fix is usually taken from those bands, and is only rough.", "The change that spin–orbit coupling makes to the gap is from HSE06 made self-consistent with it.", "In our tests on 16 gaps under 4 eV, HSE06 with the coupling was 0.2 eV narrower than measured on average, and it can be 1 eV narrower in an ionic crystal.", "Coordinates of k are in the reciprocal axes of the conventional cell."], "values": {"band_gap_eV": 1.81, "gap_type": "indirect", "valence_top_at": "near k = (0.14, 0.5, 0.22)", "conduction_bottom_at": "near k = (0.08, 0, 0)", "least_direct_gap_eV": 2.19, "least_direct_gap_at": "near k = (0.08, 0, 0)", "band_gap_with_spin_orbit_eV": 1.69, "least_direct_gap_with_spin_orbit_eV": 2.03}, "structure": {"cell": {"a": 7.209, "b": 5.628, "c": 6.808, "beta": 106.64}, "sites": [["Tl", "2e", 0, 0.3235, 0.25], ["Mg", "2f", 0.5, 0.9901, 0.25], ["Au", "2b", 0.5, 0.5, 0], ["Se", "4g", 0.2562, 0.1882, 0.9313]], "relaxed_in": "r²SCAN+rVV10", "starting_structure": "a calculated one from the Alexandria database"}, "ground_state": {"method": "r²SCAN+rVV10", "program": "dft", "energy_above_hull_meV_per_atom": 71, "band_gap_eV": 1.49, "band_gap_with_spin_orbit_eV": 1.36, "magnetic_order": "none"}, "run_times": {"this_property": ["HSE06 single point with band energies, 2 runs (10 atoms): 13 s (18 k-points, bands at 3 k-points) and 16 s (75 k-points, bands at 9 k-points) on 16 vCPUs.", "HSE06+SOC single point with band energies (10 atoms, 18 k-points, bands at 3 k-points): 2.0 min on 16 vCPUs (Intel Xeon).", "Together these used 40 vCPU-minutes."]}}